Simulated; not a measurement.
{"formula": "ScGeTe", "space_group": "P4/nmm", "property": "relaxed structure and formation energy", "method": {"name": "r²SCAN", "program": "dft", "known_error": "On compounds other than oxides and halides in our tests, it missed measured formation enthalpies by 0.06 eV per atom and volumes by 1.6% on average. Its competing phases and elements may have used any of our builds. Put on one zero, their energies agreed within 0.13 meV per atom in nine of ten, but about one magnetic run in fifty ended in another state."}, "notes": ["A learned potential took the relaxation's first steps, and DFT finished it. No distortion of lower symmetry was looked for, except any that an order of spins or orbitals brings, so the crystal may be unstable against one.", "The values with spin–orbit coupling rest on a further run, with no atom moved. All the others leave it out.", "The hull is built from a list of measured and predicted phases of these elements, in the same method. Most of those were relaxed by a learned potential and then loosely by DFT, which in a few left the potential's cell as it was.", "In our tests the cohesive energies of 22 transition metals missed by 0.4 eV per atom on average, and a compound carries its elements' errors in proportion.", "The states at the Fermi level are averaged over about 0.1 eV.", "The formation energy is relative to hcp Sc (ferromagnetic in r²SCAN, unlike the real metal; the moments lower that metal by about 40 meV per Sc atom), diamond Ge and trigonal Te.", "Our list of phases has no other structure of this formula, so none was compared."], "values": {"formation_energy_eV_per_atom": -0.86, "energy_above_hull_meV_per_atom": 143, "cohesive_energy_eV_per_atom": 4.25, "band_gap_eV": 0.0, "states_at_fermi_level_per_eV_per_atom": 0.48, "unenhanced_sommerfeld_coefficient_mJ_per_K2_per_mol_of_atoms": 1.12, "density_g_per_cm3": 6.09, "volume_Å3_per_atom": 22.29, "magnetic_order": "none", "formation_energy_with_spin_orbit_eV_per_atom": -0.858, "band_gap_with_spin_orbit_eV": 0.0, "states_at_fermi_level_with_spin_orbit_per_eV_per_atom": 0.49, "dimensions_of_bonding": 3, "is_polar": false, "nearest_neighbours_Å": {"Ge–Ge": 2.73, "Sc–Te": 2.92}, "neighbours": {"Sc": "5 Te (4 at 2.92 and 1 at 3.39 Å) and 4 Ge at 2.98 Å", "Ge": "4 Ge at 2.73 Å and 4 Sc at 2.98 Å", "Te": "5 Sc (4 at 2.92 and 1 at 3.39 Å)"}, "shortest_distances_of_other_pairs_Å": {"Sc–Sc": 3.87}, "lowest_mixture_of_other_formulas": [{"formula": "Sc2Te3", "space_group": "Fddd", "share_of_atoms": 0.417, "formation_energy_eV_per_atom": -1.443, "structure_is_from": "the Materials Project"}, {"formula": "Sc2GeTe", "space_group": "P6_3/mmc", "share_of_atoms": 0.333, "formation_energy_eV_per_atom": -1.204, "structure_is_by_analogy": true}, {"formula": "Ge", "share_of_atoms": 0.25}], "energy_above_that_mixture_meV_per_atom": 143}, "structure": {"origin_choice": 2, "cell": {"a": 3.867, "c": 8.945}, "sites": [["Sc", "2c", 0.25, 0.25, 0.2532], ["Ge", "2a", 0.75, 0.25, 0], ["Te", "2c", 0.25, 0.25, 0.6318]], "relaxed_in": "r²SCAN", "before_relaxation": {"source": "a calculated one from the Alexandria database", "space_group": "P4/nmm", "origin_choice": 2, "cell": {"a": 3.89, "c": 8.858}, "sites": [["Sc", "2c", 0.25, 0.25, 0.2552], ["Ge", "2a", 0.75, 0.25, 0], ["Te", "2c", 0.25, 0.25, 0.6301]]}}, "notes_on_the_results": {"notes": ["Through its 5 Te, Sc shares edges with 8 Sc, and corners with 4 Sc (Sc–Te–Sc 139°). That count leaves out Ge.", "The strongest bonds, judged by their lengths, form a three-dimensional network, which would be layers without the Sc–Te bonds of 3.39 Å or more.", "No lower state came from starting with parallel or opposed spins."]}, "run_times": {"relaxation_and_ground_state": ["The learned potential PET-MAD, first guess at the structure, which DFT may not use (6 atoms): 11 s on 4 vCPUs (AMD EPYC).", "r²SCAN single point, 10 runs: from 6 s (6 atoms, 256 k-points, light settings) to 25 s (12 atoms, 128 k-points, spin-polarised, light settings) on 4 vCPUs, summing to 2.1 min.", "r²SCAN single point (12 atoms, 128 k-points, spin-polarised, light settings): 6 s on 16 vCPUs (AMD EPYC).", "r²SCAN relaxation (6 atoms, 294 k-points, 6 steps): 15 s on 4 vCPUs (AMD EPYC).", "r²SCAN relaxation (6 atoms, 648 k-points, 4 steps): 7 s on 16 vCPUs (AMD EPYC).", "r²SCAN single point with band energies (6 atoms, 294 k-points, bands at 160 k-points): 10 s on 4 vCPUs (AMD EPYC).", "r²SCAN single point with density of states (6 atoms, 128 k-points, 1,024-point k-mesh for the density of states): 15 s on 4 vCPUs (AMD EPYC).", "r²SCAN+SOC single point with density of states (6 atoms, 128 k-points, 1,024-point k-mesh for the density of states): 13 s on 16 vCPUs (AMD EPYC).", "Together these used 19 vCPU-minutes."]}}